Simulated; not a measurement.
{"formula": "K2Cd3Te4", "space_group": "Pnma", "property": "relaxed structure and formation energy", "method": {"name": "r²SCAN+rVV10", "program": "dft", "known_error": "On compounds with a large volume per atom in our tests, it missed measured formation enthalpies by 0.06 eV per atom and volumes by 1.7% on average. Its competing phases and elements may have used any of our builds. Put on one zero, their energies agreed within 0.13 meV per atom in nine of ten, but about one magnetic run in fifty ended in another state."}, "notes": ["A learned potential took the relaxation's first steps, and DFT finished it. No distortion of lower symmetry was looked for, except any that an order of spins or orbitals brings, so the crystal may be unstable against one.", "The values with spin–orbit coupling rest on a further run, with no atom moved. All the others leave it out.", "The hull is built from a list of measured and predicted phases of these elements, in the same method. Most of those were relaxed by a learned potential and then loosely by DFT, which in a few left the potential's cell as it was.", "A label such as K1 counts that element's sites, in the structure's order.", "The formation energy is relative to bcc K, hcp Cd and trigonal Te.", "The gap in r²SCAN+rVV10 is typically 20 to 30% too narrow, by our tests.", "With spin–orbit coupling a gap in r²SCAN+rVV10 is usually too narrow, so it needn't be nearer the real one than the gap without."], "caution": "Some of these results are doubtful; see the notes after them.", "values": {"formation_energy_eV_per_atom": -0.804, "energy_above_hull_meV_per_atom": 0, "cohesive_energy_eV_per_atom": 2.57, "band_gap_eV": 2.03, "gap_is_direct": true, "least_direct_gap_eV": 2.03, "density_g_per_cm3": 4.93, "volume_Å3_per_atom": 34.65, "magnetic_order": "none", "formation_energy_with_spin_orbit_eV_per_atom": -0.798, "band_gap_with_spin_orbit_eV": 1.8, "least_direct_gap_with_spin_orbit_eV": 1.8, "dimensions_of_bonding": 3, "is_polar": false, "nearest_neighbours_Å": {"Cd–Te": 2.79, "K–Te": 3.48}, "neighbours": {"K1": "6 Te (2 at 3.48, 2 at 3.52 and 2 at 3.68 Å) [KTe₆ octahedron, angles 77 to 103°]", "K2": "6 Te at 3.55 to 3.66 Å [1 more Te at 4.37 Å]", "Cd1": "4 Te (1 at 2.79, 1 at 2.85 and 2 at 2.93 Å) [CdTe₄, with angles of 97, 105, 115 and 138°]", "Cd2": "4 Te at 2.79 to 2.96 Å and 1 Cd at 3.45 Å [CdTe₄ tetrahedron, angles 96 to 134°]", "Te1": "3 Cd (1 at 2.85 and 2 at 2.96 Å) and 3 K (2 at 3.52 and 1 at 3.58 Å)", "Te2 and Te3": "3 Cd at 2.79 to 2.93 Å and 3 K at 3.48 to 3.68 Å"}, "lowest_mixture_of_other_formulas": [{"formula": "K2Cd2Te3", "space_group": "C2/c", "share_of_atoms": 0.778, "formation_energy_eV_per_atom": -0.881, "structure_is_from": "Alexandria"}, {"formula": "CdTe", "space_group": "F-43m", "share_of_atoms": 0.222, "formation_energy_eV_per_atom": -0.517, "structure_is_from": "the Materials Project"}], "energy_above_that_mixture_meV_per_atom": -4}, "measured": ["Measured on K2Cd3Te4 (phase not stated): band gap 2.26 eV.", "Measured on K2Cd3Te4 (orthorhombic): density 4.93 g/cm³ (193 K, X-ray density)."], "structure": {"cell": {"a": 15.122, "b": 11.254, "c": 7.33}, "sites": [["K", "4a", 0, 0, 0], ["K", "4c", 0.0335, 0.25, 0.4758], ["Cd", "4c", 0.2985, 0.25, 0.7272], ["Cd", "8d", 0.2436, 0.0969, 0.1567], ["Te", "4c", 0.1346, 0.25, 0.9178], ["Te", "4c", 0.3571, 0.25, 0.3666], ["Te", "8d", 0.1315, 0.5306, 0.3872]], "relaxed_in": "r²SCAN+rVV10", "before_relaxation": {"source": "a calculated one from the Materials Project", "space_group": "Pnma", "cell": {"a": 15.428, "b": 11.61, "c": 7.45}, "sites": [["K", "4a", 0, 0, 0], ["K", "4c", 0.0344, 0.25, 0.4793], ["Cd", "4c", 0.2977, 0.25, 0.7301], ["Cd", "8d", 0.2439, 0.0979, 0.1598], ["Te", "4c", 0.1359, 0.25, 0.9254], ["Te", "4c", 0.3547, 0.25, 0.3685], ["Te", "8d", 0.1339, 0.5329, 0.3858]]}}, "notes_on_the_results": {"notes": ["Through its 4 Te, each Cd shares edges with 2 Cd, and corners with 4 Cd (Cd–Te–Cd 88 to 108°). That count leaves out K.", "Another structure of this formula, one built by analogy with a form of Cs₂Cd₃Te₄, in space group Ibam, lies 19 meV per atom above the crystal.", "The relaxed crystal is itself among the listed phases, one from the Materials Project, and the Materials Project or the COD lists a sample in its space group.", "No moments survive from a start with parallel spins.", "The band gap is direct, at Γ.", "Its band edges weren't searched for again with spin–orbit coupling, so its gap with that may be too wide."]}, "run_times": {"relaxation_and_ground_state": ["The learned potential PET-MAD, first guess at the structure, which DFT may not use (36 atoms): 16 s on 4 vCPUs (AMD EPYC).", "r²SCAN+rVV10 single point, 3 runs (36 atoms): from 75 s (8 k-points) to 3.8 min (12 k-points, spin-polarised) on 4 vCPUs, summing to 6.5 min.", "r²SCAN+rVV10 relaxation (36 atoms, 12 k-points, 6 steps): 87 s on 4 vCPUs (AMD EPYC 9R45).", "r²SCAN+rVV10 single point with band energies (36 atoms, 8 k-points, bands at 52 k-points): 71 s on 16 vCPUs (AMD EPYC).", "r²SCAN+rVV10 single point with band energies (36 atoms, 8 k-points, bands at 5 k-points): 44 s on 4 vCPUs (Intel Xeon 6975P-C).", "r²SCAN+rVV10+SOC single point with band energies (36 atoms, 8 k-points, bands at 10 k-points): 82 s on 16 vCPUs (Intel Xeon).", "Together these used 76 vCPU-minutes."]}}